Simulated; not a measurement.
{"formula": "TiGe2O6", "space_group": "C2/c", "property": "point defect", "of": {"defect": "Ge on Ti's site"}, "method": {"name": "r²SCAN supercell at one k-point, searched from several starting structures in PBEsol, corrected for its size, and set against HSE06's band edges", "program": "VASP 6.6.1, with our DFT code for the band edges and the permittivity, and pydefect 0.10.1 for the correction", "known_error": "This sort of defect wasn't checked systematically, but donors' levels deeper than 0.1 eV were 0.4 eV from measured ones on average, and anion vacancies' 0.6 eV, and localised holes were up to 0.8 eV too deep; formation energies were 0.5 eV off for Schottky and Frenkel pairs, nearly all in halides, and a like calculation of neutral oxygen vacancies was 0.8 eV off."}, "notes": ["Charges from +2 to −2 were calculated, in a supercell of 72 atoms whose images lie 10.0 Å apart. There, at one mean-value k-point, away from Γ, VASP relaxed 18 defect structures with PBEsol, and then, with r²SCAN, the best at each charge that the defect held. A relaxation stops, often at its first step in the second functional, once it is predicted to gain under 4 meV more in the first or 8 meV in the second, and that gain is counted. One that runs out of steps may have up to 50 meV left. The size correction (after Kumagai and Oba) uses a static permittivity of 9.3 to 13.0 by axis.", "An electron that might trap itself beside it wasn't sought. Only the nearest neighbours are listed, so longer bonds may be left out. In such a compound of Ti, HSE06's gap may be too wide as well as too narrow, and the levels' depths err with it. The edges' error also passes into the formation energies of charged states, and of those with a shallow or localised carrier.", "The remaining notes are on the crystal's structure and ground state.", "In a wide-gap oxide of Ti, V, Nb, Ta, Mo or W, the gap in r²SCAN is typically 0 to 15% below the measured edge of absorption, by our tests."], "caution": "Some of these results are doubtful; see the notes after them.", "values": {"host_band_gap_eV": 5.13, "stable_charges": [1, 0], "further_charges_may_be_stable": true, "transition_levels": [{"charges": "+1/0", "above_valence_band_eV": 0.99, "below_conduction_band_eV": 4.13, "kind": "hole localised at the defect"}], "formation_energy_with_fermi_level_at_valence_band_top_eV": {"+2": -0.44, "+1": -0.56, "0": 0.44}, "formation_energy_with_fermi_level_in_mid_gap_eV": 0.44, "growth_for_these_energies": {"favours_the_defect": "most", "chemical_potentials_from_elements_at_0_K_eV": {"Ge": -3.25, "Ti": -7.78}, "in_equilibrium_with": ["the phases into which the crystal would decompose, in its place", "solid GeO₂ from the Materials Project", "solid TiO₂ from the Materials Project"]}, "unpaired_electrons": {"+1": 1, "0": 0}, "capture_of_a_carrier": {"charge_before": 1, "captures": "electron", "zero_phonon_line_eV": 4.13, "relaxation_energy_eV": 1.38, "mean_phonon_energy_meV": 53, "huang_rhys_factor": 26.1, "classical_barrier_to_nonradiative_capture_eV": 1.38, "emission_peak_if_radiative_eV": 2.75, "emission_width_at_300_K_eV": 0.72}}, "structure": {"cell": {"a": 9.968, "b": 8.89, "c": 5.554, "beta": 109.84}, "sites": [["Ti", "4e", 0, 0.1019, 0.25], ["Ge", "8f", 0.2049, 0.4139, 0.2571], ["O", "8f", 0.1075, 0.0681, 0.6252], ["O", "8f", 0.1346, 0.4768, 0.9442], ["O", "8f", 0.1418, 0.23, 0.2448]], "relaxed_in": "r²SCAN", "starting_structure": "a calculated one from the Alexandria database"}, "ground_state": {"method": "r²SCAN", "program": "our DFT code", "energy_above_hull_meV_per_atom": 51, "magnetic_order": "none"}, "notes_on_the_results": {"notes": ["Aligned by the mean electrostatic potential, HSE06's valence-band top lies 0.80 eV below r²SCAN's, and its conduction-band bottom 0.53 eV above r²SCAN's, whose gap is 3.80 eV with the supercell's settings. Unless it is said below, a deep level stays put while those edges move, so its depth changes by that edge's shift.", "At the level (+1/0) the hole is localised on a single O (one with 2 Ge neighbours). Its energy is taken from the orbital that it empties, in the distorted cell with that orbital filled, since r²SCAN would spread it out, and moves with the valence-band top from r²SCAN to HSE06.", "At a charge of 0, it has 6 O at 1.84 to 1.99 Å, where Ti had 6 O at 1.82 to 2.10 Å. At a charge of −2, it has 6 O at 2.16 to 2.30 Å, where Ti had 6 O at 1.82 to 2.10 Å, and 2 O atoms have moved 0.8 to 0.9 Å off their sites. At a charge of +1 the defect has the localised hole. 82% of its orbital is on one O. The O's 2 bonds to Ge, of 1.76 to 1.84 Å, lengthen by between 0.09 and 0.18 Å. The angle between those two bonds opens from 144° to 158°.", "At a charge of +2 it or the atoms near it can rearrange, but the best such structure that was found misses being stable by 0.12 eV where it comes nearest: it has 6 O at 1.82 to 2.00 Å, where Ti had 6 O at 1.82 to 2.10 Å, and lies 0.3 Å off the site, and 2 O atoms have moved 0.9 Å off their sites, and two O have formed a bond of 1.54 Å.", "These energies put the crystal 51 meV per atom above its competing phases of other formulas, so it is taken as level with them, which narrows the chemical potentials' range or fixes them.", "At a charge of +1 the defect can capture an electron from the conduction-band bottom, which frees 4.13 eV. The atoms then move, by 4.0 amu^½ Å in mass-weighted distance, and give 1.38 eV to phonons, so the emission peaks at 2.75 eV. Of that relaxation, 0.33 eV is the correction for the cell's size, mostly for the ions' polarisation beyond it. The motion and its forces are only those within the cell. By the forces that set off that motion, the phonons' mean energy is 53 meV, and so the Huang–Rhys factor is 26. That makes the band 0.64 eV wide at half its height in the cold, and 0.72 eV at 300 K. The two states' parabolas cross 1.4 eV up, which is the classical barrier to capture without light. Any error in HSE06's gap passes into these energies. Stiff modes rule the phonons' mean energy, so the Huang–Rhys factor is a lower bound. The electron is taken from its band's edge, though by this method it first traps itself in this crystal, by 0.65 eV, which would lower the zero-phonon line by as much. In our tests in GaN, this method's emission peaks were 0.15 to 0.9 eV too low.", "These further numbers aren't settled. With a calculated band mass of 2.4 free-electron masses, a hydrogen-like model would bind the hole at a charge of −1 by roughly 1.2 eV, though it doesn't hold for so tight an orbit.", "At a charge of −2, but for the move of the conduction-band bottom to HSE06's, electrons are bound hardly more deeply than in the perfect crystal, if at all, and may lie on the host. So that charge isn't counted. By this method a hole also traps itself in the perfect crystal, by 0.80 eV, so no more than the rest of its depth binds it to the defect. Whether a charge more negative than 0 is stable isn't known, since that turns on an energy that this method can't give.", "These numbers aren't settled, and are only for information. With the Fermi level at the valence-band top, the formation energy came out at 10.47 eV at a charge of −2. Counted from the valence-band top, the runs put the level (0/−2) at 5.02 eV.", "O₂ is taken as no richer than at 1000 K and 1 bar, and all else is at 0 K. With the Fermi level less than 0.56 eV above the valence-band top its energy is below zero, so it would form until it had pushed the Fermi level back. No growth is in equilibrium with so unstable a crystal. Its own atoms' chemical potentials are on average 0.05 eV higher than those that are used, and one element's may be many times that, which would shift the formation energies, but not the levels."]}, "run_times": {"this_property": ["Our DFT code, r²SCAN single point (18 atoms, 36 k-points): 8 s on 4 vCPUs (AMD EPYC).", "Our DFT code, HSE06 single point with band energies (18 atoms, 30 k-points, bands at 3 k-points): 69 s on 16 vCPUs (AMD EPYC).", "Our DFT code, r²SCAN single point with band energies (18 atoms, 90 k-points, bands at 4 k-points): 14 s on 4 vCPUs (AMD EPYC).", "Our DFT code, r²SCAN DFPT Γ-point phonons, permittivity and Born charges with their ground state (18 atoms, 36 k-points, further k-points of its own for the field's response): 34 s on 16 vCPUs (AMD EPYC).", "pydefect, finite-size charge corrections, 21 runs: 1 to 5 s each on 4 vCPUs (AMD EPYC), summing to 50 s.", "Its runs, timed or not, include those on the perfect crystal, and any on an element, but not those behind its hull of competing phases."]}}